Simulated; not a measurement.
{"formula": "Pd2AgGa6", "space_group": "C2/m", "property": "relaxed structure and formation energy", "method": {"name": "r²SCAN", "program": "dft", "known_error": "On alloys and other crystals with few anions or none in our tests, it missed measured formation enthalpies by 0.05 eV per atom and volumes by 1.5% on average. Its competing phases and elements may have used any of our builds. Put on one zero, their energies agreed within 0.13 meV per atom in nine of ten, but about one magnetic run in fifty ended in another state."}, "notes": ["DFT took every step of the relaxation. No distortion of lower symmetry was looked for, except any that an order of spins or orbitals brings, so the crystal may be unstable against one.", "The hull is built from a list of measured and predicted phases of these elements, in the same method. Most of those were relaxed by a learned potential and then loosely by DFT, which in a few left the potential's cell as it was.", "In our tests the cohesive energies of 22 transition metals missed by 0.4 eV per atom on average, and a compound carries its elements' errors in proportion.", "The states at the Fermi level are averaged over about 0.1 eV.", "A label such as Ga1 counts that element's sites, in the structure's order.", "The formation energy is relative to fcc Pd (ferromagnetic in r²SCAN, unlike the real metal; the moments lower that metal by about 10 meV per Pd atom), fcc Ag and α-Ga.", "Our list of phases has no other structure of this formula, so none was compared."], "caution": "Some of these results are doubtful; see the notes after them.", "values": {"formation_energy_eV_per_atom": -0.221, "energy_above_hull_meV_per_atom": 91, "cohesive_energy_eV_per_atom": 3.34, "band_gap_eV": 0.0, "states_at_fermi_level_per_eV_per_atom": 0.31, "unenhanced_sommerfeld_coefficient_mJ_per_K2_per_mol_of_atoms": 0.74, "density_g_per_cm3": 8.12, "volume_Å3_per_atom": 16.8, "magnetic_order": "none", "dimensions_of_bonding": 3, "is_polar": false, "nearest_neighbours_Å": {"Ga–Ga": 2.46, "Pd–Ga": 2.56, "Ag–Ga": 2.63}, "neighbours": {"Pd": "6 Ga (1 at 2.56, 2 at 2.60 and 3 at 2.62 Å), 2 Ag at 2.91 Å and 2 Pd at 3.00 Å", "Ag": "6 Ga (2 at 2.63 and 4 at 2.73 Å), 4 Pd at 2.91 Å and 2 Ag at 3.29 Å", "Ga1": "5 Ga (1 at 2.46, 2 at 2.91 and 2 at 3.02 Å), 2 Pd at 2.62 Å and 1 Ag at 2.63 Å", "Ga2": "5 Ga (1 at 2.49, 2 at 2.89 and 2 at 2.91 Å) and 3 Pd (1 at 2.56 and 2 at 2.60 Å)", "Ga3": "9 Ga (1 at 2.49 and 8 at 2.89 to 3.29 Å), 1 Pd at 2.62 Å and 2 Ag at 2.73 Å"}, "lowest_mixture_of_other_formulas": [{"formula": "Pd3Ga7", "space_group": "Im-3m", "share_of_atoms": 0.741, "formation_energy_eV_per_atom": -0.418, "structure_is_from": "the Materials Project"}, {"formula": "Ag3Ga", "space_group": "R3", "share_of_atoms": 0.148, "formation_energy_eV_per_atom": -0.014, "structure_is_by_analogy": true}, {"formula": "Ga", "share_of_atoms": 0.111}], "energy_above_that_mixture_meV_per_atom": 91}, "structure": {"cell": {"a": 14.098, "b": 3.294, "c": 7.516, "beta": 119.94}, "sites": [["Pd", "4i", 0.3363, 0, 0.6707], ["Ag", "2a", 0, 0, 0], ["Ga", "4i", 0.0338, 0, 0.3775], ["Ga", "4i", 0.2975, 0, 0.2998], ["Ga", "4i", 0.3563, 0, 0.037]], "relaxed_in": "r²SCAN", "before_relaxation": {"source": "a calculated one from the Alexandria database", "space_group": "C2/m", "cell": {"a": 13.812, "b": 3.282, "c": 7.803, "beta": 119.82}, "sites": [["Pd", "4i", 0.3354, 0, 0.6714], ["Ag", "2a", 0, 0, 0], ["Ga", "4i", 0.0202, 0, 0.3578], ["Ga", "4i", 0.3116, 0, 0.3196], ["Ga", "4i", 0.3445, 0, 0.0197]]}}, "notes_on_the_results": {"notes": ["Started from a learned potential's guess instead, DFT relaxes the crystal into another form, which isn't clearly lower.", "No lower state came from starting with parallel or opposed spins."]}, "run_times": {"relaxation_and_ground_state": ["The learned potential PET-MAD, first guess at the structure, which DFT may not use (9 atoms): 21 s on 4 vCPUs (Intel Xeon).", "r²SCAN single point, 10 runs (9 atoms): from 9 s (225 k-points, light settings) to 15 s (288 k-points, light settings) on 4 vCPUs (AMD EPYC), summing to 2.1 min.", "r²SCAN single point, 18 runs: from 6 s (9 atoms, 225 k-points, spin-polarised, light settings) to 18 s (18 atoms, 144 k-points, spin-polarised, light settings) on 16 vCPUs, summing to 3.4 min.", "r²SCAN relaxation, 5 runs (9 atoms): from 11 s (108 k-points, 7 steps) to 15 s (640 k-points, 5 steps) on 16 vCPUs, summing to 67 s.", "r²SCAN single point with band energies (9 atoms, 288 k-points, bands at 409 k-points): 12 s on 16 vCPUs (AMD EPYC).", "Together these used 86 vCPU-minutes."]}}